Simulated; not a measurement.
{"formula": "Zr2NbIr", "space_group": "P4/mmm", "property": "Mössbauer parameters", "of": {"nucleus": "193Ir"}, "method": {"name": "r²SCAN", "program": "dft", "known_error": "These runs use's own PAW data, which differ from the ground state's."}, "notes": ["Spin–orbit coupling is left out, which can move the gradients at and beside Ir. In our tests it moved some heavy elements' by next to nothing, and Bi's in Bi₂Se₃ by over half."], "structure": {"cell": {"a": 4.731, "c": 3.323}, "sites": [["Zr", "2e", 0, 0.5, 0.5], ["Nb", "1a", 0, 0, 0], ["Ir", "1c", 0.5, 0.5, 0]], "relaxed_in": "r²SCAN", "starting_structure": "a calculated one from the Alexandria database"}, "values": {"sites": {"Ir": {"isomer_shift_mm_per_s": 1.36, "quadrupole_splitting_mm_per_s": 4.24, "Vzz_1e21_V_per_m2": 27.5, "asymmetry": 0, "Vzz_axis": "along c"}}}, "ground_state": {"method": "r²SCAN", "program": "dft", "energy_above_hull_meV_per_atom": 125, "magnetic_order": "none"}, "notes_on_the_results": {"notes": ["The parameters are for atoms at rest. Velocities are for the γ ray of 73 keV. The splitting has the sign of eQVzz, for the ground level's tabulated quadrupole moment Q of +751 mb (Stone, IAEA, INDC(NDS)-0833, 2021).", "By Löwdin's projections in the DFT code, Ir's d orbitals hold 7.96 electrons, and dxy + dx²−y² − (dxz + dyz)/2 − dz² is +0.01, with z along the axis of Vzz. These counts move charge from anions to cations, so they compare only between sites with like neighbours, and to about 0.03 electron. A positive imbalance makes Vzz more positive, but uneven p orbitals, which aren't counted, often outweigh it.", "The isomer shift is against Ir metal, from the density at the nucleus by a straight line that is fitted to the measured shifts of 7 sites. So few sites make the known error itself unsure, and five of them are complex ions, which we calculated in salts of our own choice."]}, "run_times": {"this_property": ["r²SCAN single point with electric field gradients (4 atoms, 13,294 k-points): 54 s on 4 vCPUs (Intel Xeon).", "r²SCAN single point with electric field gradients on a coarser k-mesh as a check (4 atoms, 4,896 k-points): 1.8 min on 4 vCPUs (Intel Xeon).", "r²SCAN single point (4 atoms, 2,744 k-points): 18 s on 4 vCPUs (AMD EPYC).", "Together these used 12 vCPU-minutes."]}}